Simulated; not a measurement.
{"series": "Responses to fields and strains: GaN with 4 Mg on cation sites and 2 X on cation sites, in a cell of 48 formula units, stress-free", "what_changes": "the element X", "about": "These values are gathered from the members' own records, and the series may have further members that aren't given here. A pair of members is compared in the methods that have both. The methods disagree on it if two put it in opposite orders, each by more than any stated margin, and it's otherwise too close to tell if one is within that margin. Signs are counted likewise. A percentage is null where the mean size is within the margin. Agreement between methods doesn't show that they're right.", "quantities": [{"quantity": "the wurtzite phase's static permittivity along c", "methods_and_checks": ["DFT, for one domain at 0 K, from structures that the learned potential PET-MAD proposed. Each functional has its own relaxations. Against measurements, the static permittivity of stress-free cells in r²SCAN+rVV10 had errors of +0 to +1% (2 values) in GaN."], "members": [{"member": "Nb", "r²SCAN+rVV10": 11.2, "r²SCAN": 11.29, "PBEsol": 11.93, "LDA": 11.45, "HSE06": 10.95}, {"member": "Ta", "r²SCAN+rVV10": 10.94, "r²SCAN": 11.03, "PBEsol": 11.65, "LDA": 11.19, "HSE06": 10.7}], "agreement": {"margin": 0.05, "all methods": {"on_each_member's_sign": {"agree": 2, "disagree": 0}, "on_each_pair's_order": {"agree": 1, "disagree": 0}}, "r²SCAN against r²SCAN+rVV10": {"on_each_member's_sign": {"agree": 2, "disagree": 0}, "on_each_pair's_order": {"agree": 1, "disagree": 0}, "mean_difference": 0.09, "mean_absolute_difference_as_percent_of_the_mean_size": 0.8, "mean_absolute_difference_in_changes_between_members_as_percent_of_their_mean_size": 0.0}, "PBEsol against r²SCAN+rVV10": {"on_each_member's_sign": {"agree": 2, "disagree": 0}, "on_each_pair's_order": {"agree": 1, "disagree": 0}, "mean_difference": 0.72, "mean_absolute_difference_as_percent_of_the_mean_size": 6.5, "mean_absolute_difference_in_changes_between_members_as_percent_of_their_mean_size": 7.7}, "LDA against r²SCAN+rVV10": {"on_each_member's_sign": {"agree": 2, "disagree": 0}, "on_each_pair's_order": {"agree": 1, "disagree": 0}, "mean_difference": 0.25, "mean_absolute_difference_as_percent_of_the_mean_size": 2.3, "mean_absolute_difference_in_changes_between_members_as_percent_of_their_mean_size": 0.0}, "HSE06 against r²SCAN+rVV10": {"on_each_member's_sign": {"agree": 2, "disagree": 0}, "on_each_pair's_order": {"agree": 1, "disagree": 0}, "mean_difference": -0.245, "mean_absolute_difference_as_percent_of_the_mean_size": 2.2, "mean_absolute_difference_in_changes_between_members_as_percent_of_their_mean_size": 3.8}}}, {"quantity": "the wurtzite phase's e33, in C/m²", "methods_and_checks": ["DFT, for one domain at 0 K, from structures that the learned potential PET-MAD proposed. Each functional has its own relaxations. This quantity wasn't checked against measurements in GaN."], "members": [{"member": "Nb", "r²SCAN+rVV10": 0.94, "r²SCAN": 0.87, "PBEsol": 0.9, "LDA": 0.98, "HSE06": 0.9}, {"member": "Ta", "r²SCAN+rVV10": 0.93, "r²SCAN": 0.86, "PBEsol": 0.9, "LDA": 0.97, "HSE06": 0.9}], "agreement": {"margin": 0.015, "all methods": {"on_each_member's_sign": {"agree": 2, "disagree": 0}, "on_each_pair's_order": {"agree": 0, "disagree": 0, "too_close_to_tell": 1}}, "r²SCAN against r²SCAN+rVV10": {"on_each_member's_sign": {"agree": 2, "disagree": 0}, "on_each_pair's_order": {"agree": 0, "disagree": 0, "too_close_to_tell": 1}, "mean_difference": -0.07, "mean_absolute_difference_as_percent_of_the_mean_size": 7.5, "mean_absolute_difference_in_changes_between_members_as_percent_of_their_mean_size": null}, "PBEsol against r²SCAN+rVV10": {"on_each_member's_sign": {"agree": 2, "disagree": 0}, "on_each_pair's_order": {"agree": 0, "disagree": 0, "too_close_to_tell": 1}, "mean_difference": -0.035, "mean_absolute_difference_as_percent_of_the_mean_size": 3.7, "mean_absolute_difference_in_changes_between_members_as_percent_of_their_mean_size": null}, "LDA against r²SCAN+rVV10": {"on_each_member's_sign": {"agree": 2, "disagree": 0}, "on_each_pair's_order": {"agree": 0, "disagree": 0, "too_close_to_tell": 1}, "mean_difference": 0.04, "mean_absolute_difference_as_percent_of_the_mean_size": 4.3, "mean_absolute_difference_in_changes_between_members_as_percent_of_their_mean_size": null}, "HSE06 against r²SCAN+rVV10": {"on_each_member's_sign": {"agree": 2, "disagree": 0}, "on_each_pair's_order": {"agree": 0, "disagree": 0, "too_close_to_tell": 1}, "mean_difference": -0.035, "mean_absolute_difference_as_percent_of_the_mean_size": 3.7, "mean_absolute_difference_in_changes_between_members_as_percent_of_their_mean_size": null}}}, {"quantity": "the wurtzite phase's d33 with its plane clamped, in pm/V", "methods_and_checks": ["DFT, for one domain at 0 K, from structures that the learned potential PET-MAD proposed. Each functional has its own relaxations. This quantity wasn't checked against measurements in GaN."], "members": [{"member": "Nb", "r²SCAN+rVV10": 2.66, "r²SCAN": 2.49, "PBEsol": 2.72, "LDA": 2.76, "HSE06": 2.57}, {"member": "Ta", "r²SCAN+rVV10": 2.63, "r²SCAN": 2.46, "PBEsol": 2.69, "LDA": 2.71, "HSE06": 2.56}], "agreement": {"margin": 0.05, "all methods": {"on_each_member's_sign": {"agree": 2, "disagree": 0}, "on_each_pair's_order": {"agree": 0, "disagree": 0, "too_close_to_tell": 1}}, "r²SCAN against r²SCAN+rVV10": {"on_each_member's_sign": {"agree": 2, "disagree": 0}, "on_each_pair's_order": {"agree": 0, "disagree": 0, "too_close_to_tell": 1}, "mean_difference": -0.17, "mean_absolute_difference_as_percent_of_the_mean_size": 6.4, "mean_absolute_difference_in_changes_between_members_as_percent_of_their_mean_size": null}, "PBEsol against r²SCAN+rVV10": {"on_each_member's_sign": {"agree": 2, "disagree": 0}, "on_each_pair's_order": {"agree": 0, "disagree": 0, "too_close_to_tell": 1}, "mean_difference": 0.06, "mean_absolute_difference_as_percent_of_the_mean_size": 2.3, "mean_absolute_difference_in_changes_between_members_as_percent_of_their_mean_size": null}, "LDA against r²SCAN+rVV10": {"on_each_member's_sign": {"agree": 2, "disagree": 0}, "on_each_pair's_order": {"agree": 0, "disagree": 0, "too_close_to_tell": 1}, "mean_difference": 0.09, "mean_absolute_difference_as_percent_of_the_mean_size": 3.4, "mean_absolute_difference_in_changes_between_members_as_percent_of_their_mean_size": null}, "HSE06 against r²SCAN+rVV10": {"on_each_member's_sign": {"agree": 2, "disagree": 0}, "on_each_pair's_order": {"agree": 0, "disagree": 0, "too_close_to_tell": 1}, "mean_difference": -0.08, "mean_absolute_difference_as_percent_of_the_mean_size": 3.0, "mean_absolute_difference_in_changes_between_members_as_percent_of_their_mean_size": null}}}, {"quantity": "the wurtzite phase's thickness coupling kt², in %", "methods_and_checks": ["DFT, for one domain at 0 K, from structures that the learned potential PET-MAD proposed. Each functional has its own relaxations. This quantity wasn't checked against measurements in GaN."], "members": [{"member": "Nb", "r²SCAN+rVV10": 2.5, "r²SCAN": 2.1, "PBEsol": 2.3, "LDA": 2.6, "HSE06": 2.3}, {"member": "Ta", "r²SCAN+rVV10": 2.5, "r²SCAN": 2.1, "PBEsol": 2.3, "LDA": 2.6, "HSE06": 2.4}], "agreement": {"margin": 0.15, "all methods": {"on_each_member's_sign": {"agree": 2, "disagree": 0}, "on_each_pair's_order": {"agree": 0, "disagree": 0, "too_close_to_tell": 1}}, "r²SCAN against r²SCAN+rVV10": {"on_each_member's_sign": {"agree": 2, "disagree": 0}, "on_each_pair's_order": {"agree": 0, "disagree": 0, "too_close_to_tell": 1}, "mean_difference": -0.4, "mean_absolute_difference_as_percent_of_the_mean_size": 16.0, "mean_absolute_difference_in_changes_between_members_as_percent_of_their_mean_size": null}, "PBEsol against r²SCAN+rVV10": {"on_each_member's_sign": {"agree": 2, "disagree": 0}, "on_each_pair's_order": {"agree": 0, "disagree": 0, "too_close_to_tell": 1}, "mean_difference": -0.2, "mean_absolute_difference_as_percent_of_the_mean_size": 8.0, "mean_absolute_difference_in_changes_between_members_as_percent_of_their_mean_size": null}, "LDA against r²SCAN+rVV10": {"on_each_member's_sign": {"agree": 2, "disagree": 0}, "on_each_pair's_order": {"agree": 0, "disagree": 0, "too_close_to_tell": 1}, "mean_difference": 0.1, "mean_absolute_difference_as_percent_of_the_mean_size": 4.0, "mean_absolute_difference_in_changes_between_members_as_percent_of_their_mean_size": null}, "HSE06 against r²SCAN+rVV10": {"on_each_member's_sign": {"agree": 2, "disagree": 0}, "on_each_pair's_order": {"agree": 0, "disagree": 0, "too_close_to_tell": 1}, "mean_difference": -0.15, "mean_absolute_difference_as_percent_of_the_mean_size": 6.0, "mean_absolute_difference_in_changes_between_members_as_percent_of_their_mean_size": null}}}, {"quantity": "the wurtzite phase's C33, in GPa", "methods_and_checks": ["DFT, for one domain at 0 K, from structures that the learned potential PET-MAD proposed. Each functional has its own relaxations. Against measurements, the stiffness of stress-free cells in r²SCAN+rVV10 had errors of −2 to +5% (5 values) in GaN."], "members": [{"member": "Nb", "r²SCAN+rVV10": 353.0, "r²SCAN": 350.0, "PBEsol": 333.0, "LDA": 355.0, "HSE06": 352.0}, {"member": "Ta", "r²SCAN+rVV10": 355.0, "r²SCAN": 351.0, "PBEsol": 335.0, "LDA": 357.0, "HSE06": 353.0}], "agreement": {"margin": 1.5, "all methods": {"on_each_member's_sign": {"agree": 2, "disagree": 0}, "on_each_pair's_order": {"agree": 0, "disagree": 0, "too_close_to_tell": 1}}, "r²SCAN against r²SCAN+rVV10": {"on_each_member's_sign": {"agree": 2, "disagree": 0}, "on_each_pair's_order": {"agree": 0, "disagree": 0, "too_close_to_tell": 1}, "mean_difference": -3.5, "mean_absolute_difference_as_percent_of_the_mean_size": 1.0, "mean_absolute_difference_in_changes_between_members_as_percent_of_their_mean_size": 50.0}, "PBEsol against r²SCAN+rVV10": {"on_each_member's_sign": {"agree": 2, "disagree": 0}, "on_each_pair's_order": {"agree": 1, "disagree": 0}, "mean_difference": -20.0, "mean_absolute_difference_as_percent_of_the_mean_size": 5.6, "mean_absolute_difference_in_changes_between_members_as_percent_of_their_mean_size": 0.0}, "LDA against r²SCAN+rVV10": {"on_each_member's_sign": {"agree": 2, "disagree": 0}, "on_each_pair's_order": {"agree": 1, "disagree": 0}, "mean_difference": 2.0, "mean_absolute_difference_as_percent_of_the_mean_size": 0.6, "mean_absolute_difference_in_changes_between_members_as_percent_of_their_mean_size": 0.0}, "HSE06 against r²SCAN+rVV10": {"on_each_member's_sign": {"agree": 2, "disagree": 0}, "on_each_pair's_order": {"agree": 0, "disagree": 0, "too_close_to_tell": 1}, "mean_difference": -1.5, "mean_absolute_difference_as_percent_of_the_mean_size": 0.4, "mean_absolute_difference_in_changes_between_members_as_percent_of_their_mean_size": 50.0}}}]}